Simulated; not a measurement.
{"series": "Loss of I from TiIZ3 as a radical, in the gas", "what_changes": "the ligand Z, which stays", "about": "These values are gathered from the members' own records, and the series may have further members that aren't given here. A pair of members is compared in the methods that have both. The methods disagree on it if two put it in opposite orders, each by more than any stated margin, and it's otherwise too close to tell if one is within that margin. Signs are counted likewise. A percentage is null where the mean size is within the margin. Agreement between methods doesn't show that they're right.", "quantities": [{"quantity": "the reaction's enthalpy at 298 K, in kJ/mol", "methods_and_checks": ["Single points, in Gaussian bases, on PBE0-D3(BJ) structures, with shared vibrational and spin–orbit terms. CCSD(T) is in a triple-zeta basis, with MP2's correction to quadruple zeta. A member may never have been made. The check that follows covers only the members that are marked as within it. On 30 measured transition metals' bond enthalpies (nearly all to F, Cl or methyl, and none of them to Zr or Hf), ωB97M-V is off by a mean of 18 kJ/mol (4.8%), and passes the marks that were set beforehand."], "members": [{"member": "TiCl3I (Z = Cl)", "note": "It's within the check. ωB97M-V's reaction energy is 45 kJ/mol below CCSD(T)'s 269 (both electronic), so the main value is unsure.", "ωB97M-V": 190.4, "PBE0-D3(BJ)": 224.9, "r²SCAN-D4": 256.1, "ωB97M(2)": 240.3, "CCSD(T)": 235.6}, {"member": "TiI4 (Z = I)", "note": "It's within the check. ωB97M-V's reaction energy is 59 kJ/mol below CCSD(T)'s 280 (both electronic), so the main value is unsure.", "ωB97M-V": 189.7, "PBE0-D3(BJ)": 229.2, "r²SCAN-D4": 257.4, "ωB97M(2)": 263.1, "CCSD(T)": 249.1}, {"member": "TiI(NMe2)3 (Z = NMe2, dimethylamido)", "note": "It's within the check. ωB97M-V's reaction energy is 43 kJ/mol below CCSD(T)'s 394 (both electronic), so the main value is unsure.", "ωB97M-V": 315.0, "PBE0-D3(BJ)": 335.1, "r²SCAN-D4": 352.1, "ωB97M(2)": 357.4, "CCSD(T)": 357.6}, {"member": "TiI(OMe)3 (Z = OMe, methoxo)", "note": "It's within the check. ωB97M-V's reaction energy is 30 kJ/mol below CCSD(T)'s 316 (both electronic), so the main value is unsure.", "ωB97M-V": 250.9, "PBE0-D3(BJ)": 274.6, "r²SCAN-D4": 298.9, "ωB97M(2)": 284.8, "CCSD(T)": 281.2}], "agreement": {"margin": 4.0, "all methods": {"on_each_member's_sign": {"agree": 4, "disagree": 0}, "on_each_pair's_order": {"agree": 5, "disagree": 0, "too_close_to_tell": 1}}, "PBE0-D3(BJ) against ωB97M-V": {"on_each_member's_sign": {"agree": 4, "disagree": 0}, "on_each_pair's_order": {"agree": 5, "disagree": 0, "too_close_to_tell": 1}, "mean_difference": 29.5, "mean_absolute_difference_as_percent_of_the_mean_size": 12.5, "mean_absolute_difference_in_changes_between_members_as_percent_of_their_mean_size": 15.8}, "r²SCAN-D4 against ωB97M-V": {"on_each_member's_sign": {"agree": 4, "disagree": 0}, "on_each_pair's_order": {"agree": 5, "disagree": 0, "too_close_to_tell": 1}, "mean_difference": 54.6, "mean_absolute_difference_as_percent_of_the_mean_size": 23.1, "mean_absolute_difference_in_changes_between_members_as_percent_of_their_mean_size": 25.1}, "ωB97M(2) against ωB97M-V": {"on_each_member's_sign": {"agree": 4, "disagree": 0}, "on_each_pair's_order": {"agree": 5, "disagree": 0, "too_close_to_tell": 1}, "mean_difference": 49.9, "mean_absolute_difference_as_percent_of_the_mean_size": 21.1, "mean_absolute_difference_in_changes_between_members_as_percent_of_their_mean_size": 28.9}, "CCSD(T) against ωB97M-V": {"on_each_member's_sign": {"agree": 4, "disagree": 0}, "on_each_pair's_order": {"agree": 5, "disagree": 0, "too_close_to_tell": 1}, "mean_difference": 44.4, "mean_absolute_difference_as_percent_of_the_mean_size": 18.8, "mean_absolute_difference_in_changes_between_members_as_percent_of_their_mean_size": 20.6}}}, {"quantity": "the length of the bond that breaks, in Å", "methods_and_checks": ["Relaxed in PBE0-D3(BJ), in the DFT code. On 33 measured gas-phase bond lengths, PBE0-D3(BJ) is off by a mean of 0.009 Å (0.5%), and passes the marks that were set beforehand."], "members": [{"member": "TiCl3I (Z = Cl)", "PBE0-D3(BJ)": 2.532}, {"member": "TiI4 (Z = I)", "PBE0-D3(BJ)": 2.528}, {"member": "TiI(NMe2)3 (Z = NMe2, dimethylamido)", "PBE0-D3(BJ)": 2.66}, {"member": "TiI(OMe)3 (Z = OMe, methoxo)", "PBE0-D3(BJ)": 2.623}]}]}